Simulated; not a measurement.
{"material": "amorphous SiO₂/largely crystalline HfO₂ with an oxide layer of 75% Lu and 25% Nb", "family": "dipole layers between amorphous silica and largely crystalline hafnia", "design": {"dopant": "Lu", "codopant": "Nb", "share": 25}, "added_cations_1e14_per_cm2": {"Lu": 5.44, "Nb": 1.81}, "method": "Learned potentials made this structure. NEP89 quenched the two films, and PET-MAD relaxed them, and then, with every mass set to 25 u, melted the middle of the stack at 5000 K, held it at 3200 K for 4.5 ps, cooled it to 1400 K in 9 ps and then to 100 K, and relaxed it. r²SCAN at 500 eV (PAW, Γ point, dipole correction) then relaxed it for up to 12 steps, towards 0.12 eV/Å. Atoms tagged 0 stayed where the potentials put them, and those tagged 2 moved as one body. The undoped stacks' and crystalline oxides' values were calculated beforehand in the DFT code, with the same PAW files. A threshold shift is the vacuum step of a blank, which is the same stack with a layer of HfO₂, less this stack's.", "check_against_measurements": "This method missed its check: for six elements, differences between mean shifts were 0.32 V off, where 0.25 was allowed and predicting no change gives 0.44. That supports a large change's direction, and not its size. The other quantities are unchecked. No measured shift was compared for Lu. No measured shift was compared for Nb.", "limits": "There is no silicon channel, gate metal or fixed charge, and the layer was put at the interface by hand. The potentials have no explicit long-range electrostatics. PET-MAD's energies favour large dipoles more than r²SCAN's do, so it probably exaggerates differences between layers. The slab's free faces can set its gap. The melt's height is fixed by an assumed volume for each oxide, which the added thickness mostly repeats.", "note": "This is one small glass. Its step scatters from glass to glass by 0.6 to 1.2 V, depending on the layer, so only the mean of many is a prediction. A state's shares are as the DFT code divides it among the atoms, and another division would give other shares.", "zero_of_the_shifts": "The blank only adds HfO₂ to HfO₂, which should shift nothing, yet its vacuum step lies 0.26 ± 0.05 V from that of the stack with no layer, for an unknown cause. So the zero of these shifts is unsure by about that much, and those from the blank were mostly more negative than the measured ones. This layer's mean shift is negative from the blank and positive from the stack with no layer, so the calculation doesn't show which way it moves a threshold.", "threshold_shift_of_all_cells_V": {"mean": -0.088, "standard_error": 0.078, "cells": 126, "mean_from_the_stack_with_no_layer": 0.186}, "r2SCAN": {"vacuum_step_hafnia_less_silica_eV": -0.114, "slab_gap_eV": 3.269, "highest_filled_state_shares": {"O": 0.94, "Si": 0.0, "Hf": 0.04, "Nb": 0.0, "Lu": 0.02}, "lowest_empty_state_shares": {"O": 0.33, "Si": 0.01, "Hf": 0.06, "Nb": 0.57, "Lu": 0.03}, "threshold_shift_V": -1.708, "largest_force_left_eV_per_angstrom": 0.119, "dopants": {"Lu": {"effective_coordination_number": 5.04, "oxygen_bond_angstrom": 2.205, "share_of_its_oxygens_on_Si": 0.36, "share_of_its_oxygens_on_Hf": 0.56}, "Nb": {"effective_coordination_number": 4.22, "oxygen_bond_angstrom": 1.894, "share_of_its_oxygens_on_Si": 0.11, "share_of_its_oxygens_on_Hf": 0.56}}, "Si_O_Si_bridges": 43, "oxygens_on_one_Si": 10, "O_O_bonds": 0}, "structure_from_the_learned_potentials": {"cell_angstrom": [10.5, 10.5, 29.0], "elements": "O O Si O O O O O O Si Si Si Si O O Si O Si O O O Si Si O O Si O O Si O O O O Si O Si Si O O Si O O O O O O O O Si O O O Si O O O O Si Si Si Si O Si Si O O O O O Si O O Hf O O Hf O Hf Hf O O O Hf Hf O O Hf O Hf O Hf O O O Hf O Hf O O O O O Hf O O O O O O O O O O O O O O O O Hf O O Hf Hf O O O Hf O O Hf Hf O O O Hf O O Hf Hf O Hf Hf Hf O O O O O O O Nb O Nb O Lu O O Lu Lu O O O Lu Lu Lu", "tags": "1100100101001000111011101110101010011110011010010110010101100001001110102121212121212111222222121111122122221112111121111112112222112222122121221111111111111111111111", "positions_angstrom": [[8.676, 10.198, 17.702], [4.313, 8.611, 9.902], [0.344, 5.976, 6.208], [9.718, 9.804, 5.397], [3.255, 4.953, 9.764], [4.152, 6.838, 7.895], [7.251, 0.693, 5.281], [7.022, 6.411, 11.77], [0.529, 8.757, 7.515], [7.335, 0.172, 11.405], [0.458, 9.596, 8.887], [3.5, 6.407, 6.468], [9.476, 9.26, 13.069], [6.832, 5.11, 6.758], [0.654, 3.058, 7.94], [5.507, 4.121, 6.626], [6.945, 10.425, 9.823], [0.156, 7.748, 10.982], [7.951, 5.639, 9.153], [6.113, 8.684, 7.9], [2.015, 2.215, 9.986], [4.619, 4.046, 9.627], [7.318, 5.342, 10.603], [4.323, 5.068, 6.011], [9.663, 6.612, 11.411], [3.16, 9.428, 10.726], [7.015, 6.056, 14.399], [5.189, 3.599, 8.134], [0.665, 2.094, 9.188], [5.562, 2.706, 5.754], [9.093, 7.947, 13.947], [8.28, 10.356, 7.484], [3.636, 0.431, 11.06], [6.818, 10.139, 8.167], [4.544, 0.043, 5.364], [2.464, 5.705, 11.018], [1.292, 3.505, 12.852], [9.51, 10.441, 14.181], [9.979, 8.719, 9.817], [5.759, 1.071, 5.918], [3.595, 9.379, 7.515], [5.541, 10.434, 17.577], [5.839, 4.783, 10.353], [9.48, 6.137, 7.138], [1.403, 4.626, 11.696], [8.721, 3.647, 7.488], [3.735, 7.748, 5.506], [1.833, 9.502, 9.828], [0.486, 8.895, 5.881], [9.905, 2.47, 10.112], [6.985, 9.505, 14.922], [1.92, 6.02, 6.686], [4.563, 8.34, 8.319], [8.025, 1.644, 11.658], [1.916, 9.595, 5.436], [8.407, 9.567, 11.88], [0.292, 7.362, 5.312], [6.203, 0.284, 14.215], [3.128, 1.938, 11.104], [8.717, 0.44, 6.013], [3.476, 9.358, 5.887], [0.119, 4.393, 5.729], [10.071, 3.192, 6.723], [9.095, 2.812, 11.434], [9.642, 1.796, 6.011], [0.574, 0.648, 8.511], [3.04, 8.835, 12.236], [1.552, 6.98, 10.534], [6.17, 0.156, 12.566], [8.234, 5.179, 7.625], [0.366, 8.817, 12.278], [5.866, 0.78, 7.514], [6.58, 5.756, 22.192], [1.104, 5.2, 17.873], [4.831, 6.869, 21.902], [3.118, 6.515, 18.138], [6.579, 4.383, 23.665], [4.85, 4.156, 19.645], [1.333, 3.092, 23.293], [8.491, 5.394, 18.117], [3.082, 4.383, 23.663], [9.818, 2.924, 19.414], [8.332, 8.342, 23.288], [0.828, 5.511, 15.667], [1.334, 9.597, 21.706], [4.328, 7.775, 14.68], [8.129, 4.131, 19.611], [0.34, 1.574, 15.93], [3.08, 5.756, 22.19], [3.081, 9.633, 23.664], [10.081, 0.509, 22.188], [10.081, 4.385, 23.665], [3.082, 1.942, 23.719], [6.582, 7.192, 23.717], [1.21, 9.496, 19.541], [1.333, 4.347, 21.709], [1.297, 3.789, 19.486], [10.101, 0.313, 19.977], [6.586, 0.365, 20.076], [4.606, 4.616, 14.237], [6.981, 1.606, 14.779], [8.33, 4.347, 21.71], [8.332, 3.092, 23.292], [6.392, 4.173, 16.304], [10.081, 1.944, 23.717], [3.08, 7.192, 23.715], [4.831, 1.62, 21.902], [10.081, 7.195, 23.716], [8.546, 2.305, 16.93], [4.255, 8.16, 17.848], [10.137, 5.376, 20.12], [8.33, 9.597, 21.704], [6.612, 8.371, 19.458], [9.764, 8.264, 19.587], [2.9, 5.625, 16.218], [1.081, 10.339, 17.774], [8.331, 6.871, 21.901], [1.401, 2.384, 18.072], [3.175, 3.122, 19.776], [5.442, 8.868, 16.22], [3.097, 10.213, 19.898], [4.063, 2.569, 16.408], [10.178, 6.628, 18.572], [6.581, 0.506, 22.192], [1.355, 6.972, 14.422], [10.168, 2.896, 12.722], [10.08, 9.635, 23.658], [1.332, 8.342, 23.289], [4.831, 9.594, 21.708], [1.333, 1.624, 21.902], [8.177, 9.548, 19.582], [10.081, 1.409, 17.985], [4.832, 4.345, 21.707], [6.582, 1.942, 23.718], [6.582, 9.633, 23.664], [4.832, 8.34, 23.291], [6.482, 3.032, 18.966], [8.331, 1.623, 21.901], [3.081, 0.506, 22.193], [7.77, 5.697, 16.199], [1.331, 6.872, 21.9], [5.071, 9.619, 19.444], [10.08, 5.757, 22.193], [4.832, 3.091, 23.29], [9.373, 4.847, 15.078], [4.406, 2.786, 10.63], [8.29, 4.229, 11.42], [9.894, 6.975, 16.533], [2.164, 9.697, 15.067], [3.185, 5.717, 19.975], [4.791, 0.022, 14.973], [2.6, 8.334, 14.006], [7.085, 7.623, 16.596], [4.449, 4.334, 16.018], [4.674, 5.165, 17.896], [5.292, 6.309, 13.167], [1.365, 4.027, 14.363], [6.553, 5.337, 20.166], [8.731, 6.019, 13.15], [8.822, 8.908, 15.92], [2.405, 2.348, 12.524], [3.518, 6.18, 12.107], [1.536, 7.674, 18.674], [6.459, 1.943, 17.026], [9.184, 2.076, 14.85], [2.261, 1.056, 16.457]]}, "structure_after_r2SCAN": {"cell_angstrom": [10.5, 10.5, 29.0], "elements": "O O Si O O O O O O Si Si Si Si O O Si O Si O O O Si Si O O Si O O Si O O O O Si O Si Si O O Si O O O O O O O O Si O O O Si O O O O Si Si Si Si O Si Si O O O O O Si O O Hf O O Hf O Hf Hf O O O Hf Hf O O Hf O Hf O Hf O O O Hf O Hf O O O O O Hf O O O O O O O O O O O O O O O O Hf O O Hf Hf O O O Hf O O Hf Hf O O O Hf O O Hf Hf O Hf Hf Hf O O O O O O O Nb O Nb O Lu O O Lu Lu O O O Lu Lu Lu", "tags": "1100100101001000111011101110101010011110011010010110010101100001001110102121212121212111222222121111122122221112111121111112112222112222122121221111111111111111111111", "positions_angstrom": [[8.627, 9.849, 17.499], [4.311, 8.53, 9.898], [0.344, 5.976, 6.208], [9.718, 9.804, 5.397], [3.271, 4.917, 9.774], [4.152, 6.838, 7.895], [7.251, 0.693, 5.281], [7.104, 6.398, 11.72], [0.529, 8.757, 7.515], [7.33, 0.056, 11.363], [0.458, 9.596, 8.887], [3.5, 6.407, 6.468], [9.461, 9.071, 12.955], [6.832, 5.11, 6.758], [0.654, 3.058, 7.94], [5.507, 4.121, 6.626], [6.94, 10.406, 9.786], [0.118, 7.61, 10.853], [7.906, 5.633, 9.121], [6.113, 8.684, 7.9], [2.064, 2.214, 9.901], [4.63, 4.023, 9.631], [7.334, 5.313, 10.576], [4.323, 5.068, 6.011], [9.652, 6.426, 11.22], [3.159, 9.368, 10.692], [7.064, 5.621, 14.183], [5.189, 3.599, 8.134], [0.678, 2.085, 9.173], [5.562, 2.706, 5.754], [9.057, 7.726, 13.768], [8.28, 10.356, 7.484], [3.709, 0.365, 10.898], [6.818, 10.139, 8.167], [4.544, 0.043, 5.364], [2.412, 5.627, 10.995], [1.289, 3.298, 12.742], [9.489, 10.205, 14.09], [9.966, 8.663, 9.749], [5.759, 1.071, 5.918], [3.595, 9.379, 7.515], [5.492, 10.032, 17.379], [5.806, 4.805, 10.405], [9.48, 6.137, 7.138], [1.404, 4.484, 11.646], [8.721, 3.647, 7.488], [3.735, 7.748, 5.506], [1.826, 9.454, 9.803], [0.486, 8.895, 5.881], [9.875, 2.39, 10.049], [6.949, 9.187, 14.757], [1.92, 6.02, 6.686], [4.563, 8.34, 8.319], [8.002, 1.533, 11.653], [1.916, 9.595, 5.436], [8.423, 9.452, 11.764], [0.292, 7.362, 5.312], [6.158, -0.021, 14.097], [3.174, 1.849, 11.004], [8.717, 0.44, 6.013], [3.476, 9.358, 5.887], [0.119, 4.393, 5.729], [10.071, 3.192, 6.723], [9.055, 2.697, 11.369], [9.642, 1.796, 6.011], [0.574, 0.648, 8.511], [2.997, 8.802, 12.183], [1.523, 6.86, 10.406], [6.13, -0.055, 12.45], [8.234, 5.179, 7.625], [0.347, 8.616, 12.176], [5.866, 0.78, 7.514], [6.591, 5.249, 21.948], [1.131, 4.769, 17.624], [4.842, 6.362, 21.658], [3.13, 6.077, 17.905], [6.59, 3.876, 23.421], [4.865, 3.692, 19.408], [1.344, 2.585, 23.049], [8.514, 4.946, 17.896], [3.093, 3.876, 23.419], [9.874, 2.488, 19.229], [8.342, 7.835, 23.044], [0.83, 5.163, 15.509], [1.345, 9.09, 21.462], [4.365, 7.383, 14.472], [8.156, 3.659, 19.372], [0.355, 1.261, 15.755], [3.091, 5.249, 21.946], [3.092, 9.126, 23.42], [10.092, 0.002, 21.944], [10.092, 3.878, 23.421], [3.092, 1.435, 23.475], [6.592, 6.685, 23.473], [1.208, 9.043, 19.292], [1.344, 3.84, 21.465], [1.372, 3.352, 19.276], [10.108, -0.146, 19.743], [6.589, -0.105, 19.838], [4.624, 4.219, 13.977], [6.948, 1.283, 14.663], [8.34, 3.84, 21.466], [8.342, 2.585, 23.048], [6.378, 3.779, 16.088], [10.092, 1.437, 23.473], [3.091, 6.685, 23.471], [4.842, 1.114, 21.658], [10.092, 6.688, 23.472], [8.539, 1.959, 16.811], [4.268, 7.722, 17.633], [10.157, 4.926, 19.884], [8.34, 9.09, 21.46], [6.624, 7.917, 19.189], [9.762, 7.82, 19.327], [2.933, 5.301, 15.968], [1.053, 9.902, 17.532], [8.342, 6.365, 21.657], [1.456, 1.924, 17.899], [3.227, 2.629, 19.566], [5.399, 8.483, 16.009], [3.093, 9.742, 19.667], [4.048, 2.181, 16.18], [10.19, 6.181, 18.359], [6.592, -0.001, 21.948], [1.263, 6.574, 14.162], [10.165, 2.757, 12.605], [10.091, 9.128, 23.414], [1.343, 7.835, 23.045], [4.842, 9.087, 21.464], [1.344, 1.117, 21.658], [8.172, 9.099, 19.357], [10.102, 1.009, 17.804], [4.843, 3.838, 21.463], [6.593, 1.435, 23.474], [6.593, 9.126, 23.42], [4.842, 7.833, 23.047], [6.49, 2.57, 18.766], [8.342, 1.116, 21.657], [3.092, -0.0, 21.949], [7.748, 5.298, 16.024], [1.342, 6.365, 21.656], [5.069, 9.155, 19.214], [10.091, 5.25, 21.949], [4.843, 2.584, 23.046], [9.38, 4.436, 14.914], [4.447, 2.746, 10.609], [8.248, 4.11, 11.331], [9.854, 6.595, 16.328], [2.18, 9.168, 14.951], [3.14, 5.206, 19.725], [4.736, -0.325, 14.81], [2.606, 7.883, 13.794], [7.048, 7.224, 16.352], [4.448, 3.931, 15.769], [4.655, 4.71, 17.659], [5.333, 5.964, 13.005], [1.411, 3.684, 14.276], [6.577, 4.861, 19.916], [8.842, 5.785, 13.042], [8.78, 8.542, 15.779], [2.396, 2.149, 12.409], [3.363, 6.172, 12.159], [1.547, 7.229, 18.436], [6.439, 1.522, 16.858], [9.168, 1.852, 14.756], [2.264, 0.631, 16.24]]}, "run_times": ["melt and quench of 2 cells with the learned potential PET-MAD, 64 runs (166 atoms): 3,004 to 6,030 s each on 4 vCPUs (AMD EPYC).", "r²SCAN relaxation, 127 runs (166 atoms): 113 to 1,209 s each on 16 vCPUs (AMD EPYC, Intel Xeon).", "HSE06 single point, 4 runs (166 atoms): 428 to 587 s each on 16 vCPUs (AMD EPYC)."]}